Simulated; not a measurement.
{"formula": "K2B2S5", "space_group": "Pnma", "property": "electric field gradients and quadrupole couplings", "method": {"name": "r²SCAN+rVV10", "program": "dft", "known_error": "In our tests on 74 crystals, 83 quadrupole couplings of various elements lay typically 10% from the measured ones, and within 25% four times in five, though small ones can be far off."}, "notes": ["The gradients are for atoms at rest. Vzz is the tensor's principal value of largest size. A coupling is the size of eQVzz/h, for the isotope's tabulated quadrupole moment Q (Stone, IAEA, INDC(NDS)-0833, 2021). A site's number counts its element's sites in the structure's order.", "The remaining notes are on the crystal's structure and ground state.", "The gap in r²SCAN+rVV10 is typically 20 to 30% too narrow, by our tests."], "caution": "Some of these results are doubtful; see the notes after them.", "structure": {"cell": {"a": 12.921, "b": 8.085, "c": 8.423}, "sites": [["K", "8d", 0.1701, 0.0073, 0.0559], ["B", "4c", 0.0001, 0.25, 0.3092], ["B", "4c", 0.1035, 0.25, 0.6131], ["S", "4c", 0.1301, 0.25, 0.3983], ["S", "4c", 0.2011, 0.25, 0.759], ["S", "4c", 0.3927, 0.25, 0.0506], ["S", "4c", 0.4675, 0.25, 0.8301], ["S", "4c", 0.4777, 0.25, 0.3965]], "relaxed_in": "r²SCAN+rVV10", "starting_structure": "a guess, made by putting other elements into another crystal's structure, and relaxing or resizing it with learned potentials"}, "values": {"sites": {"K": {"Vzz_1e21_V_per_m2": -1.83, "asymmetry": 0.39, "isotope": "39K", "quadrupole_coupling_size_MHz": 2.66, "highest_NQR_line_MHz": 1.36}, "B1": {"Vzz_1e21_V_per_m2": 2.2, "asymmetry": 0.58, "Vzz_axis": "along b", "isotope": "11B", "quadrupole_coupling_size_MHz": 2.16, "highest_NQR_line_MHz": 1.14}, "B2": {"Vzz_1e21_V_per_m2": 2.22, "asymmetry": 0.56, "Vzz_axis": "along b", "isotope": "11B", "quadrupole_coupling_size_MHz": 2.17, "highest_NQR_line_MHz": 1.14}, "S1": {"Vzz_1e21_V_per_m2": 9.11, "asymmetry": 0.43, "isotope": "33S", "quadrupole_coupling_size_MHz": 15.3, "highest_NQR_line_MHz": 7.88}, "S2": {"Vzz_1e21_V_per_m2": 9.65, "asymmetry": 0.94, "isotope": "33S", "quadrupole_coupling_size_MHz": 16.2, "highest_NQR_line_MHz": 9.22}, "S3": {"Vzz_1e21_V_per_m2": 23.4, "asymmetry": 0.54, "isotope": "33S", "quadrupole_coupling_size_MHz": 39.2, "highest_NQR_line_MHz": 20.6}, "S4": {"Vzz_1e21_V_per_m2": 24.2, "asymmetry": 0.5, "isotope": "33S", "quadrupole_coupling_size_MHz": 40.7, "highest_NQR_line_MHz": 21.2}, "S5": {"Vzz_1e21_V_per_m2": 9.39, "asymmetry": 0.83, "isotope": "33S", "quadrupole_coupling_size_MHz": 15.8, "highest_NQR_line_MHz": 8.74}}}, "ground_state": {"method": "r²SCAN+rVV10", "program": "dft", "energy_above_hull_meV_per_atom": 9, "magnetic_order": "none"}, "notes_on_the_results": {"notes": ["By Löwdin's projections, B1's p orbital along the axis of Vzz holds 0.66 electrons, and the two across it 0.83 each on average; B2's p orbital along the axis of Vzz holds 0.66 electrons, and the two across it 0.83 each on average. These counts move charge from anions to cations, so they compare only between sites with like neighbours, and to about 0.03 electron. In our tests an imbalance of under 0.2 electron followed the gradient poorly.", "Where the asymmetry is near 1, Vzz's sign and axis say little.", "The remaining notes are on the crystal's structure and ground state.", "An estimate puts this formula's other structure higher. It rests on a stored DFT result in the DFT code's r²SCAN, shifted by a fit to the scale of the DFT code's r²SCAN+rVV10. Only the shift depends on a structure that a learned potential relaxed."]}, "run_times": {"this_property": ["r²SCAN+rVV10 single point with electric field gradients (36 atoms, 48 k-points): 35 s on 16 vCPUs (Intel Xeon).", "r²SCAN+rVV10 single point (36 atoms, 48 k-points): 28 s on 16 vCPUs (Intel Xeon).", "Together these used 17 vCPU-minutes."]}}